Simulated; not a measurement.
{"subject": "In₂O₃ with H on 2.08% of the O sites (9.5×10²⁰ cm⁻³)", "series": ["Dopants on 2.08% of the O sites of In₂O₃ (9.5×10²⁰ cm⁻³)", "H on O in In₂O₃"], "host": {"name": "In₂O₃", "space_group": "Ia-3", "conventional_vectors_ang": {"a": [0.0, 0.0, -10.157], "b": [0.0, 10.157, 0.0], "c": [10.157, 0.0, 0.0]}, "about": "Its lattice was relaxed beforehand in our DFT code, with r²SCAN.", "conduction_edge_at": "Γ", "valence_edge_at": "0.19 of the way from Γ to H"}, "cell": {"about": "One neutral dopant in a periodic cell with the undoped lattice, so the dopants form an ordered array, all of them substitutional, with no pairs, clusters or compensating defects. It doesn't show whether so much can be dissolved, or how much of it would be active in a real sample. In particular, one neutral dopant can't form a negative DX centre by taking another's electron.", "formula": "In32O47H", "nearest_dopants_apart_ang": 10.2, "vectors_ang": [[10.157, 0.0, 0.0], [0.0, 10.157, 0.0], [0.0, 0.0, 10.157]]}, "structure": {"method": "r²SCAN in VASP 6.6.1 (our patched build), on a k-mesh of 3×3×3, through Γ, with our own optimiser. PBEsol first relaxed 6 starts with no symmetry in a cell of 80 atoms: the dopant on its site, with its neighbours moved out or in, with a bond broken in either of two ways, and shaken. r²SCAN then relaxed the lowest few there, each with the symmetry that it nearly had, and the best once more with no symmetry and a bond stretched. A form with less symmetry is taken only if it's lower by about 0.03 eV. In r²SCAN, a dopant whose valence differs from the replaced atom's began with a moment, and unless one is given lost it, or was lower without it. A hybrid's own relaxation, which wasn't run, might trap a carrier that this leaves free.", "site": "O site, beside 4 In", "point_group": "1", "keeps_the_site's_symmetry": true, "dopant's_move_ang": 0.2, "bonds_ang": ["In 2.041", "In 2.166", "In 2.471", "In 2.498"], "the_replaced_atom's_bonds_ang": ["In 2.135", "In 2.183", "In 2.205", "In 2.228"], "atoms_near_the_dopant_ang": ["H 0.000 0.000 0.000", "In -0.787 1.087 1.538", "In -0.791 -1.485 -1.364", "In 1.487 -1.534 1.242", "In 1.873 0.801 -1.446", "O 0.666 -0.126 2.652", "O -1.713 2.175 -0.016", "O 0.592 -0.469 -2.677", "O 0.654 -2.726 -0.351", "O 2.843 -0.445 0.048", "O -2.101 -0.489 2.303", "O -2.185 -0.122 -2.299", "O -2.105 -2.415 0.082", "O 0.654 2.287 -2.306", "O 0.566 2.642 2.297", "O 2.898 2.299 -0.376", "O 0.221 -2.901 2.413", "In -0.776 1.090 -3.537", "In -3.324 1.422 -1.349", "In -0.775 3.642 -1.346", "In -0.767 -1.464 3.728", "In -3.660 -1.456 1.199", "In -0.780 -3.993 0.871", "O -2.187 2.274 2.758"]}, "lattice_strain": {"method": "r²SCAN in VASP 6.6.1 (our patched build): the doped cell's stress, less the undoped cell's and corrected for the plane waves' cutoff and the forces left on its atoms, over the host's stiffness. This is the strain that would free the cell, to first order, averaged over the dopant's orientations. It includes the free carriers' own effect. The bands below are at the undoped lattice, and the gap's further change is the undoped host's under this strain, in r²SCAN.", "known_error": "Against measured lattices, for 17 dopants in Si, Ge, diamond, GaAs, GaSb and two oxides, the median error in the strain over the dopants' density was 0.25 Å³, or 9%, with every sign right, which passed our check. In those oxides, Nb's in SrTiO₃ was 1% too large, and Sn's in In₂O₃ 37% too small. It has no layered host.", "mean_linear_strain_percent": 0.171, "linear_strain_over_the_dopants'_density_ang3": 1.79, "gap's_further_change_eV": -0.029}, "bands": {"method": "Each method is a self-consistent run in VASP 6.6.1 (our patched build) on the structure above, with a Gaussian smearing of 0.08 eV and no spin–orbit coupling. Our own script unfolds its orbitals by projecting them on the host's Bloch states. A doped cell's band edge is where most of the weight of the host's edge state has gone, so the dopant's own states may lie in the gap beyond it. Where the dopant splits degenerate states, an edge or valley is the mean of those that fold onto one k-point of the cell. Changes are from the same cell with no dopant, and an edge's own shift is against the mean potential at the cores of the host's atoms beyond the dopant's neighbours. A share on an atom is that of the weight within all the atoms' spheres. Carriers count as free where over half of their orbital (or 35%, if that gives a whole number of them) lies on the host's few states nearest the edge, or nearly all on its nearest dozen, and the edge itself holds some. Two filled orbitals that share one such state evenly count as one. The plane waves reach 430 eV, with the PAW files H_GW, In_d_GW and O_GW. The undoped host's Fermi surface for that many carriers comes from fine k-meshes of its primitive cell, in the same method, at 0 K, and gives the rigid bands' values. The unfolded band's shift and slope at one pair of k-points then give the values with the dopant, and those with the same carriers in a uniform background in its place. Those points lie away from the array's Bragg planes, on HSE06's surface for the nearest of 0.5, 1, 2 or 3 carriers in the cell. An ordered array also slows an orbital just by mixing in the host's states that it folds nearby, as a random alloy wouldn't. So the slope is divided by that which the same mixture of up to 14 of the nearest would have in the rigid bands. The Fermi level and the edges keep the array's repulsion between those states, except among nearly level ones, whose mean is taken. The optical mass is ne²/ε₀ωp², with ωp unscreened, so a measured plasma edge lies lower by about √ε∞. It has no enhancement by phonons. None of these functionals has the carriers' dynamical screening, which narrows a real doped crystal's gap, and only the hybrid has part of their exchange. The absorption edge is the lowest vertical transition that the carriers don't block, whether or not it's allowed, with no excitons or band tails. The band that holds no carriers is taken to shift as its edge does. The array folds host states near the conduction edge onto each other, and the dopant's self-consistent potential mixes them. The scattering potential is the root-mean-square matrix element between those that first become nearly level, about 1.21 eV from the edge and 0.62 Å⁻¹ apart, times the cell's volume. Where a second band is nearly level at the same wavevector, the mean includes the element with it too, which may be zero by symmetry. In the Born approximation the rate of scattering between them goes as its square. It isn't a mobility, and says nothing of scattering between other states. It's left out where the dopant mixes them strongly with further levels.", "known_error": "The masses missed our check against measured plasma energies: for 10 pairs of host and dopant, HSE06's median error was 32%, and the meta-GGAs' 19 to 34%. In HSE06, Mo in In₂O₃ got no mass, and counts as a miss. P in Ge was within 1%, Sn in In₂O₃ about 10% too light, C in GaAs 45% too heavy, and Nb in SrTiO₃ 65% too light. Two labs' masses for Al in ZnO themselves differ by a factor of 1.8. The rise of the absorption edge, or of the Fermi level over the valence edge, missed our check: for 10 donors in oxides and GaN, HSE06's was always above the measured one, by a median of 0.24 eV, or 82%, and the meta-GGAs' by 0.23 to 0.29 eV. It had the right order in 39 of the 41 pairs of one lab's samples that differ by over 0.05 eV. The gap's narrowing by carriers missed our check: for Si in β-Ga₂O₃ and Zn in GaAs, HSE06 gave only about 12% of that inferred from measurements, and the meta-GGAs about 5%. In our tests on F in ZnO and Al in Si, a cutoff of 620 eV with finer grids moved the meta-GGAs' change of gap, Fermi level and mass by at most 1%. For Al in 54 atoms of Si, a finer k-mesh moved HSE06's by 3%, 1% and under 1%. The array's shape matters. For 147 dopants in two shapes of cell, scaled to one concentration, r²SCAN's change of gap differed by a median of 0.012 eV (28% of it), and for one in ten by over 0.04 eV, or more than its own size. Between two shapes of cell, for 120 donors and acceptors in r²SCAN, the dopant's effect on the Fermi level differed by a median of 0.006 eV (2% of its depth), and for one in ten by over 0.04 eV (9%). Its effect on the mass differed by under 4% of the mass for nine in ten. ", "HSE06, a screened hybrid": {"k_mesh": "2×2×2, shifted off Γ", "spin": "It was run without spin.", "outcome": "Each dopant gives 1 free electron to the host's conduction band, or 9.5×10²⁰ cm⁻³.", "undoped_gap_eV": 2.587, "gap_change_eV": 0.14, "conduction_edge": {"shift_eV": 0.114, "weight_kept_percent": 93, "on_the_dopant_percent": 2.4}, "valence_edge": {"shift_eV": -0.025, "weight_kept_percent": 96, "on_the_dopant_percent": 0.1}, "free_electrons": {"with_the_dopant": {"fermi_level_above_the_conduction_edge_eV": 1.043, "fermi_level_above_the_valence_edge_eV": 3.769, "absorption_edge's_rise_eV": 1.193, "optical_mass_in_electron_masses": 0.412, "unscreened_plasma_energy_eV": 1.79}, "undoped_in_a_uniform_background": {"gap_change_eV": -0.108, "fermi_level_above_the_conduction_edge_eV": 1.23, "absorption_edge's_rise_eV": 1.133, "optical_mass_in_electron_masses": 0.367, "unscreened_plasma_energy_eV": 1.89}, "undoped_with_rigid_bands": {"fermi_level_above_the_conduction_edge_eV": 1.201, "absorption_edge's_rise_eV": 1.211, "optical_mass_in_electron_masses": 0.374, "unscreened_plasma_energy_eV": 1.88, "states_at_the_fermi_level_per_eV_cm3": 1.5e+21}}, "band_at_the_fermi_surface": {"slope_over_the_undoped_band's": 0.91, "with_only_the_seven_nearest_put_down_to_the_array": 0.9, "with_the_array's_own_slowing": 0.88, "weight_kept_percent": 91, "on_the_dopant_percent": 0.8, "mostly_in_its_shell": "s", "on_the_replaced_atom_when_undoped_percent": 1.0}, "scattering_potential_for_electrons_eV_ang3": 180.0}, "r²SCAN, a meta-GGA": {"k_mesh": "3×3×3, through Γ", "spin": "It was run without spin.", "outcome": "Each dopant gives 1 free electron to the host's conduction band, or 9.5×10²⁰ cm⁻³.", "undoped_gap_eV": 1.647, "gap_change_eV": 0.238, "conduction_edge": {"shift_eV": 0.212, "weight_kept_percent": 91, "on_the_dopant_percent": 2.7}, "valence_edge": {"shift_eV": -0.025, "weight_kept_percent": 96, "on_the_dopant_percent": 0.0}, "free_electrons": {"with_the_dopant": {"fermi_level_above_the_conduction_edge_eV": 1.013, "fermi_level_above_the_valence_edge_eV": 2.898, "absorption_edge's_rise_eV": 1.262, "optical_mass_in_electron_masses": 0.437, "unscreened_plasma_energy_eV": 1.74}, "undoped_in_a_uniform_background": {"gap_change_eV": -0.02, "fermi_level_above_the_conduction_edge_eV": 1.212, "absorption_edge's_rise_eV": 1.204, "optical_mass_in_electron_masses": 0.388, "unscreened_plasma_energy_eV": 1.84}, "undoped_with_rigid_bands": {"fermi_level_above_the_conduction_edge_eV": 1.207, "absorption_edge's_rise_eV": 1.219, "optical_mass_in_electron_masses": 0.389, "unscreened_plasma_energy_eV": 1.84, "states_at_the_fermi_level_per_eV_cm3": 1.6e+21}, "rigid_bands'_change_with_spin_orbit_coupling": {"fermi_level's_depth_eV": -0.001, "optical_mass_percent": 0}}, "band_at_the_fermi_surface": {"slope_over_the_undoped_band's": 0.89, "with_only_the_seven_nearest_put_down_to_the_array": 0.89, "with_the_array's_own_slowing": 0.86, "weight_kept_percent": 91, "on_the_dopant_percent": 0.8, "mostly_in_its_shell": "s", "on_the_replaced_atom_when_undoped_percent": 0.9}, "scattering_potential_for_electrons_eV_ang3": 170.0}, "TASK, a meta-GGA made for band gaps": {"k_mesh": "3×3×3, through Γ", "spin": "It was run without spin.", "outcome": "Each dopant gives 1 free electron to the host's conduction band, or 9.5×10²⁰ cm⁻³.", "undoped_gap_eV": 2.672, "gap_change_eV": 0.153, "conduction_edge": {"shift_eV": 0.127, "weight_kept_percent": 95, "on_the_dopant_percent": 2.0}, "valence_edge": {"shift_eV": -0.026, "weight_kept_percent": 96, "on_the_dopant_percent": 0.0}, "free_electrons": {"with_the_dopant": {"fermi_level_above_the_conduction_edge_eV": 0.959, "fermi_level_above_the_valence_edge_eV": 3.784, "absorption_edge's_rise_eV": 1.126, "optical_mass_in_electron_masses": 0.444, "unscreened_plasma_energy_eV": 1.72}, "undoped_in_a_uniform_background": {"gap_change_eV": -0.053, "fermi_level_above_the_conduction_edge_eV": 1.119, "absorption_edge's_rise_eV": 1.081, "optical_mass_in_electron_masses": 0.394, "unscreened_plasma_energy_eV": 1.83}, "undoped_with_rigid_bands": {"fermi_level_above_the_conduction_edge_eV": 1.11, "absorption_edge's_rise_eV": 1.124, "optical_mass_in_electron_masses": 0.396, "unscreened_plasma_energy_eV": 1.82, "states_at_the_fermi_level_per_eV_cm3": 1.6e+21}}, "band_at_the_fermi_surface": {"slope_over_the_undoped_band's": 0.89, "with_only_the_seven_nearest_put_down_to_the_array": 0.89, "with_the_array's_own_slowing": 0.87, "weight_kept_percent": 91, "on_the_dopant_percent": 0.8, "mostly_in_its_shell": "s", "on_the_replaced_atom_when_undoped_percent": 0.9}, "scattering_potential_for_electrons_eV_ang3": 160.0}, "LAK, a meta-GGA made for gaps and bonding": {"k_mesh": "3×3×3, through Γ", "spin": "It was run without spin.", "outcome": "Each dopant gives 1 free electron to the host's conduction band, or 9.5×10²⁰ cm⁻³.", "undoped_gap_eV": 1.913, "gap_change_eV": 0.223, "conduction_edge": {"shift_eV": 0.198, "weight_kept_percent": 93, "on_the_dopant_percent": 2.4}, "valence_edge": {"shift_eV": -0.025, "weight_kept_percent": 96, "on_the_dopant_percent": 0.0}, "free_electrons": {"with_the_dopant": {"fermi_level_above_the_conduction_edge_eV": 0.995, "fermi_level_above_the_valence_edge_eV": 3.131, "absorption_edge's_rise_eV": 1.227, "optical_mass_in_electron_masses": 0.44, "unscreened_plasma_energy_eV": 1.73}, "undoped_in_a_uniform_background": {"gap_change_eV": -0.006, "fermi_level_above_the_conduction_edge_eV": 1.174, "absorption_edge's_rise_eV": 1.178, "optical_mass_in_electron_masses": 0.391, "unscreened_plasma_energy_eV": 1.83}, "undoped_with_rigid_bands": {"fermi_level_above_the_conduction_edge_eV": 1.172, "absorption_edge's_rise_eV": 1.182, "optical_mass_in_electron_masses": 0.392, "unscreened_plasma_energy_eV": 1.83, "states_at_the_fermi_level_per_eV_cm3": 1.6e+21}}, "band_at_the_fermi_surface": {"slope_over_the_undoped_band's": 0.89, "with_only_the_seven_nearest_put_down_to_the_array": 0.89, "with_the_array's_own_slowing": 0.86, "weight_kept_percent": 91, "on_the_dopant_percent": 0.8, "mostly_in_its_shell": "s", "on_the_replaced_atom_when_undoped_percent": 0.9}, "scattering_potential_for_electrons_eV_ang3": 160.0}, "agreement": "The methods agree on the number of free carriers. At the undoped lattice the gap widens in HSE06, r²SCAN, TASK and LAK. Against the rigid bands', the optical mass rises in HSE06, r²SCAN, TASK and LAK."}, "run_times": ["PBEsol relaxation of a doped cell in VASP, 6 runs (80 atoms): 478 to 993 s each on 8 vCPUs (AMD EPYC).", "r²SCAN relaxation of a doped cell in VASP, 4 runs (80 atoms): 1,314 to 6,776 s each on 32 vCPUs (AMD EPYC, Intel Xeon).", "r²SCAN bands of the doped cell in VASP (80 atoms): 3,167 s on 32 vCPUs (AMD EPYC).", "r²SCAN bands of the undoped cell in VASP (80 atoms): 659 s on 32 vCPUs (AMD EPYC).", "r²SCAN bands of the undoped cell with carriers in a uniform background in VASP (80 atoms): 745 s on 32 vCPUs (AMD EPYC).", "TASK bands of the doped cell in VASP (80 atoms): 3,658 s on 32 vCPUs (AMD EPYC).", "the undoped cell's bands in VASP, with no result: 1,878 s on 32 vCPUs (Intel Xeon).", "TASK bands of the undoped cell in VASP (80 atoms): 966 s on 32 vCPUs (AMD EPYC).", "TASK bands of the undoped cell with carriers in a uniform background in VASP (80 atoms): 1,816 s on 32 vCPUs (AMD EPYC).", "LAK bands of the doped cell in VASP (80 atoms): 1,605 s on 32 vCPUs (AMD EPYC).", "LAK bands of the undoped cell in VASP (80 atoms): 661 s on 32 vCPUs (Intel Xeon).", "LAK bands of the undoped cell with carriers in a uniform background in VASP (80 atoms): 913 s on 32 vCPUs (AMD EPYC).", "HSE06 bands of the doped cell in VASP (80 atoms): 12,717 s on 32 vCPUs (AMD EPYC).", "HSE06 bands of the undoped cell in VASP (80 atoms): 4,072 s on 32 vCPUs (AMD EPYC).", "HSE06 bands of the undoped cell with carriers in a uniform background in VASP (80 atoms): 5,181 s on 32 vCPUs (Intel Xeon).", "r²SCAN stress of the doped cell in VASP (80 atoms): 2,965 s on 32 vCPUs (AMD EPYC).", "r²SCAN stress of the undoped cell in VASP (80 atoms): 1,470 s on 16 vCPUs (AMD EPYC)."]}